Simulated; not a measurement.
{"formula": "FeCr2SeS3", "space_group": "Cm", "property": "magnetocrystalline anisotropy and orbital moments", "method": {"name": "r²SCAN with spin–orbit coupling, by second variation with a local stand-in for r²SCAN's exchange–correlation kernel in the spins' response", "program": "dft", "known_error": "On insulators with first-row d³ or high-spin d⁵ ions in our tests, it missed the measured anisotropy by up to 0.35 meV per magnetic atom."}, "notes": ["These values belong to the calculated collinear order, which may well not be the real one, and another order would have others.", "The finest k-mesh has 3,072 points, with 78 empty bands and a smearing of 0.1 eV.", "The remaining notes are on the crystal's structure and ground state.", "r²SCAN's large moments can open a gap in a chalcogenide or pnictide of Fe, Co or Ni that is really a metal, as FeSe is, though a real gap may also be over twice as wide.", "r²SCAN can choose the wrong magnetic order, or give one to a crystal that really has none."], "caution": "Some of these results are doubtful; see the notes after them.", "values": {"anisotropy_constant_MJ_per_m3": null}, "structure": {"cell": {"a": 13.219, "b": 3.511, "c": 6.106, "beta": 119.39}, "sites": [["Fe", "2a", 0, 0, 0], ["Cr", "2a", 0.2519, 0, 0.2832], ["Cr", "2a", 0.7305, 0, 0.7312], ["Se", "2a", 0.365, 0, 0.0497], ["S", "2a", 0.1245, 0, 0.4559], ["S", "2a", 0.6291, 0, 0.9757], ["S", "2a", 0.8585, 0, 0.5576]], "relaxed_in": "r²SCAN", "starting_structure": "a calculated one from the Alexandria database"}, "ground_state": {"method": "r²SCAN", "program": "dft", "energy_above_hull_meV_per_atom": 33, "magnetic_order": "ferrimagnetic", "kind_of_order_is_decided_in_this_method": false}, "notes_on_the_results": {"notes": ["None of the figures below is given as a value, since r²SCAN loses the gap that the crystal has in its ground state.", "Spin–orbit coupling is added to the collinear state by second variation. In r²SCAN the spin moments within atomic spheres are Fe −3.40, Cr1 2.71, Cr2 2.73, Se −0.14, S1 −0.12, S2 −0.14, S3 −0.13 μB. The net spin moment gives μ₀M = 0.19 T. The magnetic atoms are taken to be those of Fe, Cr1 and Cr2.", "The easiest direction comes out as [0.11 0 1]. Spins along b cost 0.056 meV per magnetic atom more, and along [1 0 0.60], the hardest, 0.063. The barrier between the first two is K = 0.218 MJ/m³, to within about 0.018 from the k-points and their smearing.", "Orbital moments within atomic spheres, in second variation, with the spins along [0.11 0 1] and then along b, and positive where parallel to the atom's spin: Fe 0.061 and 0.051; Cr1 −0.016 and −0.013; Cr2 −0.012 and −0.015; Se 0.002 and 0.003 μB.", "In the calculated order, spins are opposed in all of the Cr1–Fe pairs at 2.90 Å and in all of the Cr2–Fe pairs at 3.11 Å. An element's sites are numbered as they come in the structure. The real crystal's pattern can be another.", "The remaining notes are on the crystal's structure and ground state.", "Another structure of this formula, one from the Materials Project in space group Imm2, lies 31 meV per atom below the crystal.", "The magnetic order is undecided, since the lowest states are too close to rank with confidence.", "The gap depends on the order: in r²SCAN and on the same k-points, another state, with opposed spins and no net moment, has a gap of 0.50 eV."]}, "run_times": {"this_property": ["r²SCAN single point with force-theorem magnetic anisotropy, 2 runs (7 atoms, 384 k-points, spin-polarised): 65 s and 4.4 min (3,072-point k-mesh for the non-self-consistent bands) on 16 vCPUs (AMD EPYC).", "pymatgen, Ewald sums of magnetic dipoles: 1 s on 4 vCPUs (AMD EPYC).", "Together these used 87 vCPU-minutes."]}}